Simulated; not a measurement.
{"formula": "Ca2SF2", "space_group": "P-3m1", "property": "lattice thermal conductivity", "of": {"temperature_K": 600}, "method": {"name": "the phonons' Boltzmann equation with three-phonon, four-phonon and isotope scattering, and wave-like tunnelling between branches, on forces from r²SCAN", "program": "The DFT code, phono3py 4.13 and FourPhonon 1.3, with our own scripts for the force constants", "known_error": "In our test of r²SCAN near 300 K on 7 crystals with such strongly damped phonons, it was typically a factor of 1.4 from the measured value, and mostly too low."}, "notes": ["The crystal is taken as perfectly ordered, and any mixing of its elements on one kind of site, as in a solid solution, would usually lower the conductivity, and greatly if their masses differ widely.", "The conductivity is a mean over directions, for the perfect lattice as it is at 0 K, whether or not that survives to this temperature.", "The force constants were fitted to the forces in 114 randomly displaced supercells, with Born charges found by perturbation theory with r²SCAN.", "The strongest bonds set the cubic forces' share, which says little of a loosely held atom.", "The carriers' medians are weighted by the heat that each mode carries, and that of the free path needn't be the product of the other two. These medians follow whichever modes still carry the heat, so more scattering can raise them.", "Branches are counted from the lowest at each wavevector.", "The phonons' mesh has 2,601 wavevectors, and a listed mode's share of the heat is that of all its equivalent wavevectors together. The modes nearest Γ also stand for the longer waves that the mesh misses, so their shares, and those of the lowest frequencies, depend on the mesh. The four-phonon rates are sampled at random, so the lifetime and share of a mode that is scattered mostly that way can be far off.", "Tunnelling between branches is in the conductivity, and is left out of the shares of the heat and of the medians.", "Wavevectors q are in the reciprocal axes of the conventional cell.", "The remaining notes are on the crystal's structure and ground state.", "The gap in r²SCAN is typically 20 to 30% too narrow, by our tests."], "caution": "Some of these results are doubtful; see the notes after them.", "values": {"conductivity_W_per_m_K": 3.2, "conductivity_by_axis_W_per_m_K": {"a": 2.9, "b": 2.9, "c": 3.7}, "isotopically_pure_conductivity_W_per_m_K": 3.2, "conductivity_in_100_nm_grains_W_per_m_K": 2.8, "conductivity_by_axis_within_one_100_nm_grain_W_per_m_K": {"a": 2.6, "b": 2.6, "c": 3.2}, "frequency_below_which_heat_is_carried_in_100_nm_grains_cm-1": {"50%": 116, "90%": 234}, "percent_of_heat_by_the_lowest_three_branches_in_100_nm_grains": 72, "lattice_thermal_diffusivity_mm2_per_s": 1.4, "isochoric_heat_capacity_MJ_per_m3_K": 2.33, "heat_carriers": {"median_free_path_nm": 5.7, "median_speed_km_per_s": 3.5, "median_lifetime_ps": 1.6, "percent_of_heat_capacity_that_carries_half_the_heat": 2.6}, "frequency_below_which_heat_is_carried_cm-1": {"50%": 103, "90%": 226}, "percent_of_heat_by_frequency_cm-1": {"0 to 50": 21, "50 to 100": 27, "100 to 150": 27, "150 to 200": 12, "200 to 250": 7, "250 to 300": 4, "over 300": 2}, "percent_of_heat_by_branch": {"1": 25, "2": 26, "3": 24, "4": 4, "5": 6, "6": 2, "7 to 15": 12}, "modes_that_carry_the_most_heat": [{"branch": 2, "at": "q = (0, 1/17, 1/9)", "equivalent_wavevectors": 6, "frequency_cm-1": 32, "speed_km_per_s": 3.9, "lifetime_ps": 34, "percent_of_heat": 3.3}, {"branch": 3, "at": "q = (1/17, 0, 0)", "equivalent_wavevectors": 6, "frequency_cm-1": 37, "speed_km_per_s": 6.3, "lifetime_ps": 9.5, "percent_of_heat": 2.7}, {"branch": 3, "at": "q = (1/17, 0, 1/9)", "equivalent_wavevectors": 6, "frequency_cm-1": 56, "speed_km_per_s": 6.8, "lifetime_ps": 7.1, "percent_of_heat": 2.1}, {"branch": 1, "at": "q = (1/17, 0, 0)", "equivalent_wavevectors": 6, "frequency_cm-1": 21, "speed_km_per_s": 3.6, "lifetime_ps": 21, "percent_of_heat": 1.9}, {"branch": 3, "at": "q = (0, 0, 1/9)", "equivalent_wavevectors": 2, "frequency_cm-1": 39, "speed_km_per_s": 6.8, "lifetime_ps": 14, "percent_of_heat": 1.7}, {"branch": 2, "at": "q = (1/17, 0, 0)", "equivalent_wavevectors": 6, "frequency_cm-1": 25, "speed_km_per_s": 4.2, "lifetime_ps": 12, "percent_of_heat": 1.6}, {"branch": 3, "at": "q = (1/17, 1/17, 1/9)", "equivalent_wavevectors": 12, "frequency_cm-1": 77, "speed_km_per_s": 6.5, "lifetime_ps": 2.5, "percent_of_heat": 1.1}, {"branch": 1, "at": "q = (1/17, 0, 1/9)", "equivalent_wavevectors": 6, "frequency_cm-1": 30, "speed_km_per_s": 3.6, "lifetime_ps": 13, "percent_of_heat": 1.1}], "heat_capacity_weighted_anharmonic_linewidth_percent_of_frequency": 5.7, "that_linewidth_without_four_phonon_scattering_percent": 3.5, "cubic_forces_at_classical_thermal_displacements_percent_of_harmonic": 27, "four_phonon_percent_of_heat_carrying_phonons_scattering": 19, "tunnelling_percent_of_conductivity": 14}, "structure": {"cell": {"a": 3.916, "c": 6.498}, "sites": [["Ca", "2d", "1/3", "2/3", 0.2585], ["S", "1a", 0, 0, 0], ["F", "2d", "1/3", "2/3", 0.6185]], "relaxed_in": "r²SCAN", "starting_structure": "a calculated one, made by putting other elements into a structure from the Materials Project or the Crystallography Open Database and relaxing it with the learned potential PET-OMat"}, "ground_state": {"method": "r²SCAN", "program": "dft", "energy_above_hull_meV_per_atom": 35, "magnetic_order": "none"}, "notes_on_the_results": {"notes": ["The conductivity would be 30% higher without four-phonon scattering, and 1% lower in the relaxation-time approximation.", "Our own correction for the longest sound waves, which phono3py's mesh samples poorly, gives 7% of the conductivity.", "The grains' walls are taken to scatter every phonon. The conductivity in grains includes 0.45 W/(m K) of tunnelling, which was calculated again with the walls' scattering added to the modes' widths. The values by axis within one grain include tunnelling.", "Tunnelling isn't calculated again for the mean values without four-phonon scattering and with one isotope of each element, but is held at 0.45 W/(m K).", "By the fitted force constants, the lowest optical mode at Γ is 158 cm⁻¹, moving the atoms mostly perpendicular to c, with 92% of its kinetic energy on Ca; and the lowest mode of the waves that double the cell, at A, is 93 cm⁻¹, moving the atoms mostly perpendicular to c, with 62% of its kinetic energy on Ca and 31% on S. A mode can be low because its atoms are heavy, so these shares needn't show which atom is held most loosely.", "At 600 K its phonons are strongly damped. Heat then also shifts their frequencies, which is left out, and can change the value by a third or more.", "A separate calculation of its harmonic spectrum, by frozen waves, found no imaginary mode at its own wavevectors."]}, "run_times": {"this_property": ["Drawing of randomly displaced supercells: 1 s on 4 vCPUs (AMD EPYC).", "r²SCAN single point, 118 runs: from 5 s (20 atoms, 2×2×2 k-mesh) to 23 s (30 atoms, 18 k-points) on 4 vCPUs (AMD EPYC), summing to 19 min.", "r²SCAN DFPT permittivity and Born charges with their ground state (5 atoms, 144 k-points, further k-points of its own for the field's response): 6 s on 4 vCPUs (AMD EPYC 9R45).", "phono3py and FourPhonon, phonon Boltzmann transport with three-phonon scattering and randomly sampled four-phonon processes, after a fit of force constants to given forces (5 atoms, 2,601 three-phonon q-points): 3.4 min on 16 vCPUs (AMD EPYC).", "Together these used 2.2 vCPU-hours."]}}